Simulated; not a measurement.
{"material": "AlN with Ca on 16.7% of the cation sites and Si on 16.7% of the cation sites, as a (0001) film at -1% biaxial strain", "series": ["AlN with 8 X on cation sites and 8 Si on cation sites, in a cell of 48 formula units, as a film at -1% strain: the element X changes", "AlN with 8 Ca on cation sites and 8 X on cation sites, in a cell of 48 formula units, as a film at -1% strain: the element X changes", "AlN with n Ca on cation sites and n Si on cation sites, in a cell of 48 formula units, as a film at -1% strain: the number n changes", "AlN with 8 Ca on cation sites and 8 Si on cation sites, in a cell of 48 formula units, as a film: the strain changes"], "method": "Plane-wave PAW DFT in our DFT code, with static nuclei, in a neutral periodic cell of 48 formula units, Al32Ca8Si8N48. Structures were searched with the learned potential PET-MAD, which also proposed the steps, and relaxed on r²SCAN+rVV10's forces at the k-point (¼, ¼, ¼). Values in r²SCAN, PBEsol and LDA are each relaxed again in that functional, on its own lattice, and HSE06's are single points on the r²SCAN+rVV10 structures. Energies, gaps and charges are taken on four k-points that include Γ, after a search for lower electronic states, which also tries spin in the main method, and in the others if the gap is narrow. A gap is between the last filled and the first empty level there, a defect's included. The smooth cutoff is centred at 570 eV, or 510 eV in HSE06. The film is a bulk cell with no surfaces, whose plane is held at this strain from the same composition's stress-free wurtzite phase (positive is tensile). Its height is free. The cations are in one fixed quasi-random arrangement. Coordinations are Hoppe's effective ones, with their weighted bond lengths. The dopants' and vacancies' sites aren't searched again in the reversed state, so it can differ in energy. Uniform reversal is a climbing elastic band on which the columns of atoms along c are held in step. The atoms are otherwise free. A barrier is its top over the starting state. That top wasn't tested for a second unstable direction, so a lower way may lie beside it. The polarisation is half the charge that a reversal moves along c, by Berry phases. Those phases, and the images' and the reversed state's energies, are at (¼, ¼, ¼). The steepest slope is the field along c at which the band's own path would run downhill throughout. Nothing is relaxed in a field, so it only estimates the intrinsic coercive field. Real films switch by nuclei and moving walls, at lower fields. The free path holds no atoms, and its barrier depends on the cell's size. It was searched with PET-MAD, on which its way between the saddles rests. The other methods have only the saddle that is highest in the main one.", "known_errors": ["The checks against measurements give mean differences, for r²SCAN+rVV10 unless another method is named. Our marks were set beforehand. A value's is in brackets, and changes between compositions or stresses have to be within 50% of their size, with 80% going the right way.", "The polarisation, against the remanent one of AlScN, AlBN, AlYN, AlGdN, GaScN and ZnMgO films: 7% off on 15 values (mark 10%); the changes are 37% off; 6 of 6 go the right way. This met our marks.", "The steepest slope of a uniform reversal's energy against its polarisation, in stress-free cells, against alloy films' coercive fields: 4.0 times as large on 9 values (mark 50%). This missed our marks. In clamped AlScN it's 6 times. Films switch by nuclei and moving walls.", "That slope's relative changes, against those of coercive fields: the changes are 39% off; 12 of 14 go the right way. This met our marks.", "Barriers have no measured values. Other dopants weren't checked, nor the effects of vacancies.", "VASP's r²SCAN+rVV10 differs by 1% on 6 barriers (of 228 meV per formula unit on average).", "In undoped crystals, on 24 barriers (of 409 meV per formula unit on average), the differences from the RPA are 3% for r²SCAN+rVV10, 4% for r²SCAN, 8% for PBEsol, 4% for LDA and 2% for HSE06.", "The free path is searched twice, the second time harder, and the lower sound one is kept. ", "Our DFT code warns that the Berry phases' mesh is coarse, but 2×2×4 k-points changed 7 polarisations by 0.2% at most.", "Another quasi-random arrangement of the dopants changed 12 uniform barriers by 4% on average, and 19 meV per formula unit at most."], "starting_state": {"r²SCAN+rVV10": {"a_A": 3.149, "c_A": 5.112, "c_over_a": 1.623, "mean_u": 0.3804, "least_and_most_buckling_of_a_column_A": [0.21, 0.78], "volume_per_cation_site_A3": 21.95, "by_element": {"Al": {"coordination": 3.8, "bond_A": 1.885, "bader_charge_e": 2.49}, "Ca": {"coordination": 4.0, "bond_A": 2.244, "bader_charge_e": 1.42}, "Si": {"coordination": 3.8, "bond_A": 1.766, "bader_charge_e": 3.13}, "N": {"coordination": 3.3, "bond_A": 1.862, "bader_charge_e": -2.42}}, "mean_stress_in_the_plane_GPa": -3.9}, "gap_eV": {"r²SCAN+rVV10": 2.99, "HSE06": 3.75}}, "uniform_reversal": {"by the layered hexagonal structure": {"motion": "Each buckled layer flattens, and buckles the other way.", "barrier_meV_per_formula_unit": {"r²SCAN+rVV10": 536.9, "r²SCAN": 532.7, "PBEsol": 497.3, "LDA": 509.5, "HSE06": 535.0}, "polarisation_uC_per_cm2": {"r²SCAN+rVV10": 132.1, "r²SCAN": 131.5, "PBEsol": 131.3, "LDA": 133.5}, "steepest_slope_as_a_field_there_and_back_MV_per_cm": {"r²SCAN+rVV10": [52.1, 54.8], "r²SCAN": [53.2, 55.5], "PBEsol": [46.4, 48.2], "LDA": [46.7, 49.5]}, "reversed_state's_energy_meV_per_formula_unit": {"r²SCAN+rVV10": -9.6, "r²SCAN": -9.0, "PBEsol": -8.7, "LDA": -9.7}, "r²SCAN+rVV10": {"anions'_mean_travel_against_the_cations_A": 1.217, "effective_charge_of_an_anion_over_that_travel_e": -2.97, "images": {"charge_switched_uC_per_cm2": [0.0, 2.2, 8.8, 24.8, 51.1, 87.9, 133.0, 186.3, 227.4, 249.6, 259.2, 262.9, 264.1], "energy_meV_per_formula_unit": [0.0, 10.4, 53.5, 163.5, 336.9, 490.0, 536.8, 460.2, 251.0, 97.0, 27.1, -2.8, -9.6], "largest_force_left_eV_per_A": 0.05}}, "top": {"r²SCAN+rVV10": {"a_A": 3.149, "c_A": 4.963, "c_over_a": 1.576, "mean_u": 0.5019, "least_and_most_buckling_of_a_column_A": [-0.04, 0.09], "volume_per_cation_site_A3": 21.31, "by_element": {"Al": {"coordination": 3.5, "bond_A": 1.833, "bader_charge_e": 2.5}, "Ca": {"coordination": 4.3, "bond_A": 2.214, "bader_charge_e": 1.4}, "Si": {"coordination": 3.6, "bond_A": 1.726, "bader_charge_e": 3.12}, "N": {"coordination": 3.1, "bond_A": 1.813, "bader_charge_e": -2.42}}, "mean_stress_in_the_plane_GPa": -21.5}, "gap_eV": {"r²SCAN+rVV10": 2.48, "HSE06": 3.23}}}}, "lowest_free_path_found": {"search": "PET-MAD relaxed 10 paths, towards 1 reversed state. The one that was kept, by its r²SCAN+rVV10 top, began as the route by the layered hexagonal structure, taken by single columns. It has 19 high summits in PET-MAD, of which r²SCAN+rVV10 refined 1.", "barrier_meV_per_formula_unit": {"r²SCAN+rVV10": 70.9, "r²SCAN": 68.6, "PBEsol": 68.2, "LDA": 70.0, "HSE06": 68.5}, "r²SCAN+rVV10": {"barrier_eV_per_cell": 3.4, "barrier_over_the_lowest_uniform_one": 0.13, "columns_at_the_top": {"under a fifth of the way": 14, "on their way": 1, "over four fifths of the way": 9}}, "top": {"r²SCAN+rVV10": {"a_A": 3.149, "c_A": 5.154, "c_over_a": 1.637, "mean_u": 0.486, "least_and_most_buckling_of_a_column_A": [-0.87, 0.79], "volume_per_cation_site_A3": 22.13, "by_element": {"Al": {"coordination": 3.8, "bond_A": 1.878, "bader_charge_e": 2.49}, "Ca": {"coordination": 4.1, "bond_A": 2.263, "bader_charge_e": 1.43}, "Si": {"coordination": 3.8, "bond_A": 1.776, "bader_charge_e": 3.12}, "N": {"coordination": 3.3, "bond_A": 1.86, "bader_charge_e": -2.42}}, "mean_stress_in_the_plane_GPa": -4.9}, "gap_eV": {"r²SCAN+rVV10": 2.83, "HSE06": 3.61}}}, "changes": {"from": "AlN with Ca on 16.7% of the cation sites and Si on 16.7% of the cation sites, as a (0001) film at 0% biaxial strain", "the barrier to uniform reversal by the layered hexagonal structure, in meV per formula unit": {"r²SCAN+rVV10": 52.4, "r²SCAN": 47.2, "PBEsol": 59.0, "LDA": 64.1, "HSE06": 51.1, "methods_agree_on_the_sign": "yes"}, "the barrier on the lowest free path found, in meV per formula unit": {"r²SCAN+rVV10": 6.0, "r²SCAN": 5.6, "PBEsol": 4.6, "LDA": 5.0, "HSE06": 4.1, "methods_agree_on_the_sign": "yes"}, "the polarisation that reverses by the layered hexagonal structure, in μC/cm²": {"r²SCAN+rVV10": 4.6, "r²SCAN": 4.4, "PBEsol": 4.7, "LDA": 4.9, "methods_agree_on_the_sign": "yes"}}, "r²SCAN+rVV10_structure_at_the_top_by_the_layered_hexagonal_structure": {"cell_A": [[9.446, 0.0, 0.0], [0.0, 10.908, 0.0], [0.0, 0.0, 9.925]], "fractional_positions": {"Al": "0.9970 0.0003 0.0114; 0.1793 0.2500 0.9869; 0.0009 0.1683 0.2145; 0.9975 0.9992 0.4304; 0.1756 0.2543 0.4485; 0.0006 0.1651 0.7203; 0.1509 0.4118 0.7072; 0.9841 0.6656 0.2535; 0.1657 0.9033 0.2312; 0.0027 0.4987 0.4629; 0.9793 0.6649 0.6654; 0.1490 0.9118 0.7090; 0.3444 0.1600 0.2225; 0.5044 0.4096 0.2103; 0.4947 0.2658 0.5187; 0.3171 0.5105 0.9112; 0.5010 0.7258 0.9974; 0.5036 0.9137 0.1865; 0.5108 0.7348 0.4766; 0.5192 0.9021 0.7846; 0.8524 0.2660 0.9549; 0.6597 0.1716 0.2649; 0.6697 0.9930 0.4714; 0.8435 0.2351 0.4759; 0.6735 0.1617 0.6816; 0.8441 0.4112 0.6617; 0.6711 0.4602 0.9758; 0.8187 0.9179 0.1816; 0.6629 0.5007 0.4579; 0.8169 0.7672 0.4691; 0.6936 0.6711 0.7283; 0.8337 0.9298 0.7659", "Ca": "0.1770 0.4319 0.2117; 0.3143 0.9904 0.9743; 0.3451 0.9867 0.4745; 0.3267 0.1445 0.7130; 0.5171 0.4527 0.7205; 0.3341 0.7115 0.7075; 0.6468 0.0578 0.9892; 0.8201 0.7377 0.9706", "Si": "0.0132 0.4973 0.9593; 0.1606 0.7392 0.9596; 0.1548 0.7471 0.4634; 0.4985 0.2746 0.9121; 0.3432 0.6633 0.2387; 0.3252 0.5030 0.5186; 0.8305 0.4076 0.2715; 0.6645 0.6509 0.2202", "N": "0.9932 0.9970 0.2130; 0.1756 0.2334 0.1967; 0.0139 0.1651 0.4465; 0.1787 0.4241 0.4621; 0.0011 0.0054 0.7303; 0.1467 0.2573 0.7397; 0.0034 0.1688 0.9902; 0.1629 0.4197 0.9600; 0.9670 0.5017 0.2548; 0.1752 0.7231 0.2654; 0.9874 0.6708 0.4580; 0.1457 0.8975 0.4291; 0.0005 0.5013 0.6703; 0.1264 0.7592 0.6616; 0.0255 0.6452 0.9645; 0.1290 0.8772 0.0147; 0.3342 0.9911 0.2154; 0.5026 0.2493 0.2195; 0.3393 0.1849 0.4756; 0.4861 0.4341 0.4886; 0.3332 0.9388 0.7337; 0.5210 0.2543 0.7177; 0.3611 0.1885 0.9624; 0.4793 0.4282 0.9464; 0.3741 0.5200 0.2259; 0.4952 0.7432 0.2051; 0.3292 0.6624 0.4754; 0.5337 0.8880 0.4854; 0.3003 0.5092 0.7045; 0.5408 0.7366 0.7763; 0.3156 0.6695 0.9724; 0.5143 0.8922 0.9874; 0.6616 0.0078 0.2282; 0.8316 0.2541 0.2427; 0.6613 0.1672 0.4804; 0.8328 0.4049 0.4633; 0.6644 0.0059 0.7331; 0.8390 0.2471 0.6906; 0.6664 0.2641 0.9713; 0.8622 0.4298 0.9720; 0.6731 0.4826 0.2563; 0.8202 0.7485 0.2138; 0.6702 0.6624 0.4141; 0.8387 0.9276 0.4710; 0.7150 0.5222 0.6795; 0.8379 0.7676 0.7074; 0.6447 0.6183 0.0362; 0.8298 0.9360 0.9791"}}, "run_times": ["one route's r²SCAN+rVV10 relaxations and elastic bands in our DFT code, with starts and steps from PET-MAD (96 atoms): 1,874 s on 8 vCPUs (AMD EPYC 9755).", "a search for paths with PET-MAD, and its r²SCAN+rVV10 saddles in our DFT code, 2 runs (96 atoms): 2,824 to 5,746 s each on 16 vCPUs (AMD EPYC 9755, Intel Xeon 6975P-C).", "r²SCAN+rVV10 single points in our DFT code, with a search for lower electronic states and Bader charges (96 atoms): 326 s on 8 vCPUs (AMD EPYC 9755).", "the phases, bands and saddle relaxed again in r²SCAN, in our DFT code, with steps from PET-MAD (96 atoms): 737 s on 8 vCPUs (AMD EPYC 9755).", "r²SCAN single points in our DFT code, with a search for lower electronic states (96 atoms): 61 s on 8 vCPUs (AMD EPYC 9755).", "the phases, bands and saddle relaxed again in PBEsol, in our DFT code, with steps from PET-MAD (96 atoms): 542 s on 8 vCPUs (AMD EPYC 9755).", "PBEsol single points in our DFT code, with a search for lower electronic states (96 atoms): 61 s on 8 vCPUs (AMD EPYC 9755).", "the phases, bands and saddle relaxed again in LDA, in our DFT code, with steps from PET-MAD (96 atoms): 701 s on 8 vCPUs (AMD EPYC 9755).", "LDA single points in our DFT code, with a search for lower electronic states (96 atoms): 38 s on 8 vCPUs (AMD EPYC 9755).", "HSE06 single points in our DFT code, with a search for lower electronic states (96 atoms): 24 s on one H100.", "r²SCAN+rVV10 single points in our DFT code, with a search for lower electronic states and Berry phases (96 atoms): 134 s on 8 vCPUs (AMD EPYC 9755).", "r²SCAN single points in our DFT code, with a search for lower electronic states and Berry phases (96 atoms): 191 s on 8 vCPUs (AMD EPYC 9755).", "PBEsol single points in our DFT code, with a search for lower electronic states and Berry phases (96 atoms): 119 s on 8 vCPUs (AMD EPYC 9755).", "LDA single points in our DFT code, with a search for lower electronic states and Berry phases (96 atoms): 74 s on 8 vCPUs (AMD EPYC 9755)."]}